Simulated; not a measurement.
{"formula": "Sr3Ca5Mn3Fe5O24", "space_group": "P1", "property": "orbital make-up of the electronic states", "method": {"name": "r²SCAN+U (U = 1.7 eV on Mn and 2.5 eV on Fe), with Löwdin's projections of the states", "program": "our DFT code", "known_error": "In our tests on eleven compounds of Cr to Ni, VASP's U, which acts on other orbitals than our DFT code's, gave the d states 1 to 9 points more of the valence edge, in one made the lowest empty state another band's, and moved the d states' centre up by up to 0.4 eV and the anion's p down by up to 0.6 in the five where those were compared, while another choice of orbitals often changes a share by 10 to 60% of itself."}, "notes": ["Our DFT code projects the states on free atoms' orbitals, made orthogonal by Löwdin's method, and our own script averages over energy, so counts and shares are approximate.", "A shell's centre is the mean energy of the middle 80% of its filled states, over all its element's atoms, and its marks are the means around their 10% and 90% points. Its count includes its share of the bonds, so a formally empty shell has one too.", "What a shell has below the lowest energy that is counted, as in the 2s bands of N, O and F, is left out, so its count can be short.", "Energies are from the Fermi level, and states are counted down to −12 eV. A shell may have gaps between its marks, so its centre is a mean and needn't be a level. Weight in a distant band can pull a mark far out, and the centre too.", "The U lowers the filled states of the shell that it acts on and raises the empty ones, so these figures depend on its size.", "Densities of states are of both spins, and are converged to about 5%, except beside narrow peaks and in dips. Those at the Fermi level are averaged over about 0.1 eV, so beside a steep edge they take in its tail.", "The rest of the states lies in shells that aren't named, such as most elements' outer s, or in no orbital, as between the atoms. Most metals' empty p shells aren't projected on, so their neighbours' counts and shares take in part of that weight.", "The empty d shells of Sr and Ca are projected on for the shares, and not for the counts.", "The d shells of Sr and Ca are wide enough to take in part of the neighbours' states, so their weight at the Fermi level can be too high.", "The remaining notes are on the crystal's structure and ground state.", "r²SCAN+U can choose the wrong magnetic order, or give one to a crystal that really has none."], "caution": "The crystal's structure or ground state is in some doubt; see the notes after the results.", "values": {"filled_shells": {"Mn 3d": {"electrons_per_atom": 4.8, "centre_eV": -4.07, "lower_mark_eV": -5.6, "upper_mark_eV": -1.1}, "Fe 3d": {"electrons_per_atom": 5.6, "centre_eV": -5.98, "lower_mark_eV": -7.3, "upper_mark_eV": -2.3}, "O 2p": {"electrons_per_atom": 5.1, "centre_eV": -2.6, "lower_mark_eV": -5.4, "upper_mark_eV": -0.8}}, "states_at_the_fermi_level_per_eV_per_atom": 0.12, "mean_states_per_eV_per_atom_in_ranges_from_the_fermi_level": {"−1.5 to 0 eV": 0.76, "−0.3 to 0 eV": 0.12, "0 to 0.3 eV": 0.11, "0 to 1.5 eV": 0.099}, "shares_at_the_fermi_level_percent": {"O 2p": 73, "Fe 3d": 16, "Mn 3d": 6, "Ca 3d": 1, "the rest": 5}, "states_at_the_fermi_level_per_eV_per_atom_of_its_element": {"Sr 4d": 0.005, "Ca 3d": 0.005, "Mn 3d": 0.089, "Fe 3d": 0.15, "O 2p": 0.14}}, "structure": {"cell": {"a": 7.572, "b": 7.567, "c": 7.607, "alpha": 90.08, "beta": 90.01, "gamma": 89.99}, "sites": [["Sr", "1a", 0, 0, 0], ["Sr", "1a", 0.0001, 0.4981, 0.4976], ["Sr", "1a", 1.0005, -0.0041, 0.5], ["Ca", "1a", -0.0002, 0.4894, 0.0016], ["Ca", "1a", 0.4997, 0.5209, 0.0225], ["Ca", "1a", 0.4999, 0.514, 0.5252], ["Ca", "1a", 0.4995, 1.0203, 0.0255], ["Ca", "1a", 0.5004, 1.0171, 0.5198], ["Mn", "1a", 0.2534, 0.2577, 0.258], ["Mn", "1a", 0.2542, 0.7541, 0.2584], ["Mn", "1a", 0.746, 0.7541, 0.2583], ["Fe", "1a", 0.2533, 0.2555, 0.7606], ["Fe", "1a", 0.2534, 0.7546, 0.7607], ["Fe", "1a", 0.7468, 0.2574, 0.2583], ["Fe", "1a", 0.7467, 0.255, 0.7608], ["Fe", "1a", 0.7469, 0.7543, 0.7606], ["O", "1a", -0.0003, 0.7271, 0.7892], ["O", "1a", 0.0007, 0.7831, 0.2382], ["O", "1a", 0.0015, 0.2298, 0.2733], ["O", "1a", 0.2366, 0.2299, 0.0104], ["O", "1a", 0.2174, 0.5059, 0.2226], ["O", "1a", 0.2807, 0.5052, 0.788], ["O", "1a", 0.2879, 0.7837, 0.0111], ["O", "1a", 0.2315, 1.0039, 0.7343], ["O", "1a", 0.2773, 0.283, 0.507], ["O", "1a", 0.2318, 0.7284, 0.5075], ["O", "1a", 0.2914, 1.0047, 0.2855], ["O", "1a", 0.4987, 0.2902, 0.2322], ["O", "1a", 0.4997, 0.7082, 0.2839], ["O", "1a", 0.5003, 0.7762, 0.7241], ["O", "1a", 0.5024, 0.2215, 0.7775], ["O", "1a", 0.7232, 0.2812, 0.5111], ["O", "1a", 0.7685, 0.7299, 0.5075], ["O", "1a", 0.7109, 1.0037, 0.283], ["O", "1a", 0.7698, 0.0055, 0.7347], ["O", "1a", 0.7638, 0.2321, 1.0064], ["O", "1a", 0.7178, 0.5035, 0.7871], ["O", "1a", 0.7817, 0.5075, 0.2251], ["O", "1a", 0.7124, 0.7828, 0.011], ["O", "1a", 0.9974, 0.2795, 0.7484]], "relaxed_in": "r²SCAN+U (U = 1.7 eV on Mn and 2.5 eV on Fe)", "starting_structure": "a calculated one from the Materials Project"}, "ground_state": {"method": "r²SCAN+U", "program": "our DFT code", "energy_above_hull_meV_per_atom": 28, "magnetic_order": "ferromagnetic", "kind_of_order_is_decided_in_this_method": false}, "notes_on_the_results": {"notes": ["Within 1.5 eV of the Fermi level the density of states, per eV and atom and averaged over about 0.1 eV, is highest (1.20) at −1.20 eV. It stays above half of that from −2.73 to −0.53 eV, which reaches beyond those 1.5 eV. Within 1.5 eV of the Fermi level it is lowest (0.046) at +0.95 eV.", "The remaining notes are on the crystal's structure and ground state.", "The crystal's relaxation moved far from the starting structure.", "The magnetic order is undecided, since the lowest states are too close to rank with confidence.", "The electrons with a U may settle in several states, and this is the lowest that a search found in this cell.", "The crystal comes out as a metal with its U, which suits insulators: a U favours moments, and an order of charges or orbitals that would open a gap can be missed."]}, "run_times": {"this_property": ["Our DFT code, r²SCAN+U single point with density of states, 2 runs (40 atoms, 5×5×5 k-mesh, 9×9×9 k-mesh for the density of states, spin-polarised): 24 to 51 min each on 16 vCPUs.", "Of these, the runs added for the analysis of the shells (methods run: r²SCAN+U) used 6.3 vCPU-hours.", "Of these, the runs added for the analysis of the Fermi level (methods run: r²SCAN+U) used 14 vCPU-hours.", "A calculation may also rest on runs that weren't added for it."]}}